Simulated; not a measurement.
{"material": "Pt(001) on RuO₂(101) (rutile structure)", "family": "metal films on metallic oxides", "design": {"metal": "Pt(001)", "substrate": "RuO2(101)"}, "interface": "Pt(001) on RuO₂(101) (rutile structure)", "metal_structure": "fcc", "model": "A clean film on a clean face, at 0 K. It is strained to a common cell with at least six of its atoms to a layer, and never to a smaller one or a multiple of that, even where the two lattices match, so it usually meets the face at many different sites. The work of adhesion is the work to part them, or twice the metal's surface energy if that is less. The contact angle follows from it by the Young–Dupré equation.", "method": "r²SCAN+rVV10 with PAW at 450 eV, in the DFT code. The learned potential PET-MAD searched for the face's reconstruction and the film's placing, and DFT relaxed the lowest that it found, with the ceramic's lower half held and the film's outer layers rigid. There is no dipole correction. Each material's crystal and surface energy, and an insulator's band edges, were calculated once beforehand, and aren't among this design's timed runs.", "check_against_measurements": {"summary": "No measurement of wetting was found for these crystals, so the values are unchecked. On insulating oxides and halides, the same method's changes were 0.73 J/m² off, against 0.84 for predicting none.", "properties": {}}, "known_limit": "The work to part is the strained film's, while the metal's surface energy is the unstrained one. The contact angle, the cap on the work of adhesion and any interface energy therefore mix the two, and may be biased where the strain changes the film's area by over 5%, as it does in this cell. The size of that bias wasn't calculated. There is no Hubbard U, and no spin unless the metal is a magnet, so the oxide's metal ions at the cut face may be poorly described.", "work_of_adhesion_J_per_m2": 2.37, "work_to_part_J_per_m2": 2.37, "work_to_part_before_sides_relax_J_per_m2": 2.97, "work_to_part_by_PET_MAD_J_per_m2": 1.74, "given_back_as_sides_relax_J_per_m2": {"film": 0.14, "ceramic": 0.45}, "contact_angle_degrees": 93, "metal_surface_energy_J_per_m2": 2.5, "ceramic_surface_energy_mean_of_both_faces_J_per_m2": 1.82, "first_layer_above_highest_ceramic_atom_angstrom": 1.68, "first_layer_to_nearest_ceramic_atom": {"Pt–O": {"least_angstrom": 1.98, "mean_angstrom": 2.23, "film_atoms": 10, "film_atoms_near_the_least": 8, "near_means_within_angstrom": 0.35}, "Pt–Ru": {"least_angstrom": 2.68, "mean_angstrom": 2.86, "film_atoms": 10, "film_atoms_near_the_least": 8, "near_means_within_angstrom": 0.35}}, "in_the_top_angstrom_of_a_cell_of_the_bare_face": "2 O and 2 Ru", "area_angstrom2": 72.9, "film_principal_strains": [-0.0202, -0.0345], "angle_as_laid_between_film_shortest_in_plane_bond_and_face_shortest_repeat_degrees": 0.0, "k_mesh": [5, 2, 1], "crystals": ["RuO₂ is indexed in P42/mnm, with a = 4.467 Å, c = 3.104 Å, as DFT relaxed it. It started from the Crystallography Open Database's entry 9007541, which PET-MAD relaxed first."], "structure_relaxed_by_PET_MAD": {"cell_angstrom": [[-5.439, 0.0, 0.0], [0.0, -13.401, 0.0], [0.0, 0.0, 27.997]], "elements": ["O", "O", "O", "O", "O", "O", "Ru", "Ru", "Ru", "Ru", "Ru", "Ru", "O", "O", "O", "O", "O", "O", "O", "O", "O", "O", "O", "O", "Ru", "Ru", "Ru", "Ru", "Ru", "Ru", "O", "O", "O", "O", "O", "O", "O", "O", "O", "O", "O", "O", "Ru", "Ru", "Ru", "Ru", "Ru", "Ru", "O", "O", "O", "O", "O", "O", "O", "O", "O", "O", "O", "O", "Ru", "Ru", "Ru", "Ru", "Ru", "Ru", "O", "O", "O", "O", "O", "O", "Pt", "Pt", "Pt", "Pt", "Pt", "Pt", "Pt", "Pt", "Pt", "Pt", "Pt", "Pt", "Pt", "Pt", "Pt", "Pt", "Pt", "Pt", "Pt", "Pt", "Pt", "Pt", "Pt", "Pt", "Pt", "Pt", "Pt", "Pt", "Pt", "Pt", "Pt", "Pt", "Pt", "Pt", "Pt", "Pt", "Pt", "Pt", "Pt", "Pt"], "positions_angstrom": [[-4.715, -5.763, 5.501], [-4.715, -1.296, 5.501], [-4.715, -10.23, 5.501], [-1.996, -5.409, 5.5], [-1.996, -0.942, 5.5], [-1.996, -9.876, 5.5], [-3.49, -9.053, 6.234], [-3.49, -4.586, 6.234], [-3.49, -0.119, 6.234], [-0.77, -6.584, 6.234], [-0.77, -2.117, 6.234], [-0.77, -11.05, 6.234], [-2.409, -7.6, 6.985], [-2.409, -3.133, 6.985], [-2.409, -12.066, 6.985], [-5.129, -8.037, 6.985], [-5.129, -3.57, 6.985], [-5.129, -12.504, 6.985], [-0.999, -5.828, 7.987], [-0.999, -1.361, 7.987], [-0.999, -10.294, 7.987], [-3.719, -5.341, 7.987], [-3.719, -0.874, 7.987], [-3.719, -9.808, 7.987], [-5.311, -8.917, 8.744], [-5.311, -4.45, 8.744], [-5.311, -13.384, 8.744], [-2.591, -6.719, 8.743], [-2.591, -2.252, 8.743], [-2.591, -11.186, 8.743], [-4.193, -7.57, 9.532], [-4.193, -3.103, 9.532], [-4.193, -12.037, 9.532], [-1.473, -8.065, 9.532], [-1.473, -3.598, 9.532], [-1.473, -12.532, 9.532], [-2.752, -5.853, 10.532], [-2.762, -1.388, 10.524], [-2.76, -10.318, 10.524], [-0.033, -5.319, 10.53], [-0.041, -0.854, 10.523], [-0.042, -9.783, 10.523], [-1.653, -8.938, 11.318], [-1.637, -4.464, 11.319], [-1.648, -0.004, 11.303], [-4.355, -6.707, 11.32], [-4.372, -2.232, 11.318], [-4.366, -11.165, 11.305], [-0.534, -7.545, 12.078], [-0.536, -3.068, 12.083], [-0.544, -12.004, 12.058], [-3.256, -8.104, 12.084], [-3.254, -3.627, 12.077], [-3.264, -12.568, 12.057], [-4.525, -5.882, 13.109], [-4.539, -1.394, 13.097], [-4.527, -10.313, 13.085], [-1.809, -5.291, 13.107], [-1.812, -0.862, 13.08], [-1.82, -9.781, 13.096], [-3.438, -8.957, 13.9], [-3.464, -4.461, 13.846], [-3.417, -13.422, 13.845], [-0.741, -6.71, 13.844], [-0.72, -2.217, 13.897], [-0.695, -11.156, 13.844], [-2.311, -7.513, 14.519], [-2.316, -3.058, 14.686], [-2.254, -12.038, 14.519], [-5.034, -8.112, 14.685], [-5.037, -3.664, 14.518], [-4.975, -12.54, 14.52], [-5.403, -9.656, 16.13], [-5.141, -6.87, 16.401], [-5.162, -4.236, 16.416], [-5.37, -1.534, 16.415], [-5.144, -12.246, 16.484], [-8.082, -9.634, 16.416], [-7.885, -6.927, 16.416], [-7.856, -4.296, 16.4], [-8.13, -1.509, 16.125], [-7.863, -12.318, 16.484], [-6.448, -10.905, 18.419], [-6.524, -8.267, 18.477], [-6.372, -5.582, 18.448], [-6.54, -2.893, 18.467], [-6.47, -0.213, 18.518], [-3.749, -10.958, 18.518], [-3.82, -8.278, 18.467], [-3.652, -5.587, 18.446], [-3.804, -2.904, 18.477], [-3.73, -0.265, 18.416], [-5.074, -9.607, 20.534], [-5.074, -6.927, 20.534], [-5.074, -4.247, 20.534], [-5.074, -1.567, 20.534], [-5.074, -12.288, 20.534], [-7.794, -9.607, 20.534], [-7.794, -6.927, 20.534], [-7.794, -4.247, 20.534], [-7.794, -1.567, 20.534], [-7.794, -12.288, 20.534], [-6.434, -10.948, 22.497], [-6.434, -8.267, 22.497], [-6.434, -5.587, 22.497], [-6.434, -2.907, 22.497], [-6.434, -0.227, 22.497], [-3.714, -10.948, 22.497], [-3.714, -8.267, 22.497], [-3.714, -5.587, 22.497], [-3.714, -2.907, 22.497], [-3.714, -0.227, 22.497]]}, "structure_relaxed_by_DFT": {"cell_angstrom": [[-5.439, 0.0, 0.0], [0.0, -13.401, 0.0], [0.0, 0.0, 27.997]], "elements": ["O", "O", "O", "O", "O", "O", "Ru", "Ru", "Ru", "Ru", "Ru", "Ru", "O", "O", "O", "O", "O", "O", "O", "O", "O", "O", "O", "O", "Ru", "Ru", "Ru", "Ru", "Ru", "Ru", "O", "O", "O", "O", "O", "O", "O", "O", "O", "O", "O", "O", "Ru", "Ru", "Ru", "Ru", "Ru", "Ru", "O", "O", "O", "O", "O", "O", "O", "O", "O", "O", "O", "O", "Ru", "Ru", "Ru", "Ru", "Ru", "Ru", "O", "O", "O", "O", "O", "O", "Pt", "Pt", "Pt", "Pt", "Pt", "Pt", "Pt", "Pt", "Pt", "Pt", "Pt", "Pt", "Pt", "Pt", "Pt", "Pt", "Pt", "Pt", "Pt", "Pt", "Pt", "Pt", "Pt", "Pt", "Pt", "Pt", "Pt", "Pt", "Pt", "Pt", "Pt", "Pt", "Pt", "Pt", "Pt", "Pt", "Pt", "Pt", "Pt", "Pt"], "positions_angstrom": [[-4.715, -5.763, 5.501], [-4.715, -1.296, 5.501], [-4.715, -10.23, 5.501], [-1.996, -5.409, 5.5], [-1.996, -0.942, 5.5], [-1.996, -9.876, 5.5], [-3.49, -9.053, 6.234], [-3.49, -4.586, 6.234], [-3.49, -0.119, 6.234], [-0.77, -6.584, 6.234], [-0.77, -2.117, 6.234], [-0.77, -11.05, 6.234], [-2.409, -7.6, 6.985], [-2.409, -3.133, 6.985], [-2.409, -12.066, 6.985], [-5.129, -8.037, 6.985], [-5.129, -3.57, 6.985], [-5.129, -12.504, 6.985], [-0.999, -5.828, 7.987], [-0.999, -1.361, 7.987], [-0.999, -10.294, 7.987], [-3.719, -5.341, 7.987], [-3.719, -0.874, 7.987], [-3.719, -9.808, 7.987], [-5.311, -8.917, 8.744], [-5.311, -4.45, 8.744], [-5.311, -13.384, 8.744], [-2.591, -6.719, 8.743], [-2.591, -2.252, 8.743], [-2.591, -11.186, 8.743], [-4.193, -7.57, 9.532], [-4.193, -3.103, 9.532], [-4.193, -12.037, 9.532], [-1.473, -8.065, 9.532], [-1.473, -3.598, 9.532], [-1.473, -12.532, 9.532], [-2.741, -5.847, 10.533], [-2.748, -1.381, 10.525], [-2.751, -10.312, 10.526], [-0.021, -5.321, 10.534], [-0.031, -0.856, 10.527], [-0.029, -9.787, 10.525], [-1.65, -8.939, 11.308], [-1.631, -4.457, 11.317], [-1.643, -0.008, 11.303], [-4.351, -6.711, 11.316], [-4.369, -2.229, 11.309], [-4.363, -11.16, 11.303], [-0.537, -7.544, 12.071], [-0.534, -3.065, 12.068], [-0.549, -11.996, 12.051], [-3.254, -8.103, 12.067], [-3.257, -3.624, 12.072], [-3.268, -12.573, 12.052], [-4.514, -5.889, 13.089], [-4.532, -1.4, 13.084], [-4.522, -10.302, 13.078], [-1.794, -5.279, 13.088], [-1.803, -0.866, 13.079], [-1.813, -9.767, 13.083], [-3.421, -8.962, 13.9], [-3.469, -4.482, 13.827], [-3.415, -13.443, 13.839], [-0.75, -6.687, 13.826], [-0.701, -2.206, 13.901], [-0.696, -11.125, 13.838], [-2.355, -7.478, 14.474], [-2.33, -3.054, 14.66], [-2.237, -12.058, 14.477], [-5.052, -8.118, 14.659], [-5.072, -3.689, 14.475], [-4.956, -12.508, 14.476], [-5.422, -9.686, 16.129], [-5.108, -6.872, 16.351], [-5.113, -4.239, 16.381], [-5.369, -1.56, 16.387], [-5.218, -12.315, 16.436], [-8.098, -9.612, 16.385], [-7.842, -6.935, 16.381], [-7.818, -4.302, 16.351], [-8.133, -1.486, 16.128], [-7.938, -12.259, 16.436], [-6.504, -10.918, 18.395], [-6.536, -8.276, 18.42], [-6.467, -5.594, 18.414], [-6.56, -2.904, 18.419], [-6.532, -0.224, 18.464], [-3.813, -10.946, 18.464], [-3.843, -8.267, 18.419], [-3.747, -5.576, 18.414], [-3.813, -2.894, 18.42], [-3.783, -0.252, 18.396], [-5.137, -9.605, 20.461], [-5.137, -6.925, 20.461], [-5.137, -4.245, 20.461], [-5.137, -1.564, 20.461], [-5.137, -12.285, 20.461], [-7.857, -9.605, 20.461], [-7.857, -6.925, 20.461], [-7.857, -4.245, 20.461], [-7.857, -1.564, 20.461], [-7.857, -12.285, 20.461], [-6.497, -10.945, 22.424], [-6.497, -8.265, 22.424], [-6.497, -5.585, 22.424], [-6.497, -2.905, 22.424], [-6.497, -0.224, 22.424], [-3.777, -10.945, 22.424], [-3.777, -8.265, 22.424], [-3.777, -5.585, 22.424], [-3.777, -2.905, 22.424], [-3.777, -0.224, 22.424]]}, "run_times": ["search of a film's placings with PET-MAD (112 atoms): 79 s on 16 vCPUs (AMD EPYC).", "r²SCAN+rVV10 relaxation of a slab, 5 runs (40 to 112 atoms): 47 to 321 s each on 16 vCPUs (AMD EPYC, Intel Xeon)."]}